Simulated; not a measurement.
{"formula": "BaMg2Ga", "space_group": "Cmcm", "property": "Bader charges", "method": {"name": "r²SCAN, with Bader's analysis of the density", "program": "our DFT code", "known_error": "In our tests on over 100 crystals, our DFT code's and VASP's mean charges of an element differed by 0.01 e in the median, and by about 0.3 e at most, in perchlorates, where our DFT code's match a calculation with all the electrons."}, "notes": ["A Bader charge is not an oxidation state: in a salt it's usually smaller, and in an alloy it also counts how the atoms share the space.", "Our own script averages the atoms' charges, and gives any maximum of the density on a bond between two like atoms of a non-metal or metalloid to those atoms.", "Electrons between the atoms, as in an electride, count as an atom's unless the density has a maximum there."], "values": {"mean_charges_e": {"Ba": 1.08, "Mg": 0.9, "Ga": -2.89}, "mean_basin_volumes_Å3": {"Ba": 32.9, "Mg": 17.2, "Ga": 50.1}}, "structure": {"cell": {"a": 4.625, "b": 12.637, "c": 8.034}, "sites": [["Ba", "4c", 0, 0.0519, 0.25], ["Mg", "8f", 0, 0.3291, 0.0617], ["Ga", "4c", 0, 0.7743, 0.25]], "relaxed_in": "r²SCAN", "starting_structure": "a calculated one from the Alexandria database"}, "ground_state": {"method": "r²SCAN", "program": "our DFT code", "energy_above_hull_meV_per_atom": 20, "magnetic_order": "none"}, "run_times": {"this_property": ["Our DFT code, r²SCAN single point with Bader charges (8 atoms, 384 k-points): 29 s on 4 vCPUs (AMD EPYC)."]}}